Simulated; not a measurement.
{"material": "amorphous Hf₀.₈P₀.₂O₁.₈N₀.₂ on monolayer MoS₂", "family": "amorphous insulators on monolayer channels", "design": {"channel": "MoS2", "host": "Hf", "guest": "P", "share": 0.2, "nitrogen": 0.1}, "what": "one periodic stack of amorphous Hf₀.₈P₀.₂O₁.₈N₀.₂ and monolayer MoS₂, with two interfaces", "formula": "Hf30Mo12H8N8O72P8S24", "method": "A stack is periodic, with one perfect trigonal prismatic sheet of 12 formula units between the two faces of a film of the insulator. The film was melted and quenched alone by the learned potential PET-MAD, with every mass set to 25 u, and four hydrogens on each face, which extra anions balance (two H₂O in an oxide). Restraints kept it within 21 Å, the anions apart, and each hydrogen on an anion near its face. That potential, with D3's dispersion, laid the sheet on the film and set the stack's height. Then r²SCAN+rVV10 relaxed its atoms for up to about eight steps at Γ, and r²SCAN at one other k-point lined up the sheet and the film's middle by the potentials at their atoms. The insulator's edges are medians over 6 cells of the glass alone, which PET-MAD quenched and r²SCAN relaxed. They are from PBE0 with 1/ε∞ of exact exchange, in one snapshot of PET-MAD's zero-point and 300 K vibrations. The sheet is cut from the 2H crystal, as r²SCAN+rVV10 relaxes that. Its edges are the free sheet's in HSE06, each moved as spin–orbit coupling moves r²SCAN's. The code is our DFT code, but for the crystal, the spin–orbit shifts and the glass's ε∞, which are VASP's.", "check_against_measurements": {"summary": "This method failed its check, against 20 barriers for holes by photoemission on MoS₂ and WS₂ of one or more layers. A change of insulator was 1.31 eV off (root mean square), where 0.5 was allowed and predicting no change gives 1.28. The values were 1.0 eV off, and the worst, one each of TiO₂ and ZnO, 2.5 eV. Three changes of channel on silica were 0.95 eV off, against 0.57. Six conduction edges by internal photoemission were from 0.4 eV too low to 1.4 eV too high. These figures are from before hydrogen was tethered to the anions in the melt. The channel's gap, which the barrier for electrons subtracts, is unchecked, as are the density, the permittivity and the bonds.", "properties": {}}, "caveats": ["The barriers rest on the dipoles of the film's faces, which the potential and the assumed amount of hydrogen set, and the standard errors leave that out. The potential feels no long-range field, and nothing keeps a film unpolarised. So a stack's barriers are for the film's middle, between faces whose own can differ by 2 eV. An insulator that is grown on a sheet may meet it quite differently, and its screening of the sheet's gap isn't included.", "A stack has a gap if r²SCAN gives it over 0.3 eV at its one k-point. The others are averaged in, and the mean is unsound if they are the majority.", "By our own rule, a cell is partly crystallised if its cations' strongest Bragg peak is over half a perfect crystal's. Glassy ones have 0.15 to 0.4 of it, and some lie between.", "The hybrid's gaps of these glasses can miss those of real films by about 2 eV either way. Silica's is 9.9 eV against a measured 8.9 (Afanas'ev and Stesmans, 2000).", "The quick quench leaves defects in some films, such as molecules of water, or silicon with under four anions."], "against_photoemission": "This very pair wasn't compared. In the check's HfO₂ on multilayer MoS₂, the barrier for holes is 0.19 eV above the median of 2 series of measurements (whose values span 0.2 eV). Nitrogen moves the valence edge, and this design may miss by another amount.", "this_stack": {"electron_barrier_ev": 2.878, "hole_barrier_ev": 0.99, "r2scan_gap_at_one_k_point_ev": 1.49}, "mean_of_all_stacks": {"electron_barrier_ev": 2.247, "hole_barrier_ev": 1.617, "percent_with_a_gap": 81.25}, "partly_crystallised": false, "strongest_bragg_peak_of_the_cations": 0.313, "closest_pair_across_without_hydrogen": {"atoms": "S–O", "angstrom": 3.05}, "hydrogens_on_no_anion": 0, "oxygens_with_two_or_more_hydrogens": 1, "quench_ps": 14.4, "structure_from_learned_potential": {"lattice_angstrom": [[11.0, 0.0, 0.0], [-5.5, 9.526, 0.0], [0.0, 0.0, 26.533]], "sites_fractional": [["Mo", 0.1601, 0.665, 0.0626], ["S", 0.8258, 0.3297, 0.0043], ["S", 0.8272, 0.3304, 0.1215], ["Mo", 0.3272, 0.9968, 0.0632], ["S", 0.9936, 0.6639, 0.0044], ["S", 0.9939, 0.6634, 0.1216], ["Mo", 0.1607, 0.1628, 0.0628], ["S", 0.828, 0.8296, 0.005], ["S", 0.8276, 0.83, 0.122], ["Mo", 0.3276, 0.4955, 0.0628], ["S", 0.9932, 0.1617, 0.0043], ["S", 0.9944, 0.1638, 0.1215], ["Mo", 0.4928, 0.8293, 0.0635], ["S", 0.1604, 0.4966, 0.0043], ["S", 0.1585, 0.4963, 0.1197], ["Mo", 0.4939, 0.3293, 0.0629], ["S", 0.1605, 0.9961, 0.0045], ["S", 0.1609, 0.9972, 0.1217], ["Mo", 0.6608, 0.663, 0.0634], ["S", 0.3275, 0.3293, 0.0042], ["S", 0.3274, 0.3288, 0.1213], ["Mo", 0.8275, 0.9962, 0.0634], ["S", 0.4941, 0.6632, 0.0048], ["S", 0.4931, 0.6625, 0.1219], ["Mo", 0.6598, 0.1641, 0.0634], ["S", 0.3277, 0.8307, 0.0045], ["S", 0.3262, 0.8302, 0.1217], ["Mo", 0.8276, 0.4968, 0.063], ["S", 0.4937, 0.1631, 0.0046], ["S", 0.4934, 0.1637, 0.1218], ["Mo", 0.9944, 0.8298, 0.0634], ["S", 0.6608, 0.4968, 0.0046], ["S", 0.6607, 0.4961, 0.1217], ["Mo", 0.9917, 0.328, 0.0624], ["S", 0.6601, 0.9974, 0.0056], ["S", 0.6602, 0.997, 0.1219], ["O", 0.7286, 0.3801, 0.4921], ["O", 0.4314, 0.1514, 0.5005], ["O", 0.0023, 0.1653, 0.7381], ["O", 0.3786, 0.4938, 0.5013], ["O", 0.5405, 0.8684, 0.363], ["Hf", 0.8632, 0.4431, 0.6396], ["P", 0.145, 0.3762, 0.2659], ["Hf", 0.6147, 0.3817, 0.3374], ["O", 0.4606, 0.7085, 0.2701], ["O", 0.5821, 0.9514, 0.8196], ["N", 0.2142, 0.6694, 0.3489], ["Hf", 0.6599, 0.8164, 0.8339], ["O", 0.1333, 0.315, 0.4441], ["O", 0.6369, 0.5694, 0.5128], ["O", 0.93, 0.4921, 0.7189], ["Hf", 0.6133, 0.8283, 0.6659], ["O", 0.7576, 0.8111, 0.6165], ["O", 0.776, 0.7042, 0.8487], ["Hf", 0.3402, 0.6374, 0.7667], ["O", 0.603, 0.0995, 0.5449], ["O", 0.6735, 0.8434, 0.9059], ["O", 0.8136, 0.5341, 0.3132], ["O", 0.7037, 0.7579, 0.4005], ["Hf", 0.0352, 0.086, 0.488], ["O", 0.252, 0.5709, 0.6927], ["O", 0.2578, 0.3931, 0.756], ["O", 0.9932, 0.7442, 0.7143], ["O", 0.7383, 0.5517, 0.7278], ["P", 0.3372, 0.834, 0.4825], ["O", 0.0102, 0.8841, 0.6], ["O", 0.0503, 0.2178, 0.2579], ["O", 0.6007, 0.2291, 0.388], ["N", 0.2745, 0.9346, 0.6747], ["O", 0.4196, 0.2749, 0.6938], ["P", 0.0635, 0.8004, 0.4627], ["Hf", 0.6436, 0.7332, 0.5459], ["O", 0.2724, 0.6718, 0.4853], ["O", 0.6544, 0.3002, 0.6616], ["O", 0.7632, 0.5487, 0.6244], ["Hf", 0.8664, 0.5111, 0.445], ["Hf", 0.9293, 0.2484, 0.4134], ["Hf", 0.1928, 0.8342, 0.3658], ["O", 0.8846, 0.3436, 0.5801], ["Hf", 0.2693, 0.9289, 0.7505], ["O", 0.5306, 0.8369, 0.7366], ["N", 0.8476, 0.9188, 0.5339], ["O", 0.7778, 0.1201, 0.3591], ["O", 0.5726, 0.9775, 0.6477], ["O", 0.7447, 0.1318, 0.4534], ["P", 0.8916, 0.6004, 0.7425], ["O", 0.0517, 0.6154, 0.6251], ["O", 0.6101, 0.5786, 0.3195], ["O", 0.3908, 0.5324, 0.3948], ["O", 0.4822, 0.6534, 0.8149], ["O", 0.4927, 0.7102, 0.5979], ["O", 0.8064, 0.9343, 0.7006], ["O", 0.9724, 0.2145, 0.5271], ["O", 0.9192, 0.6206, 0.7978], ["O", 0.1833, 0.3158, 0.6596], ["Hf", 0.5625, 0.5746, 0.4424], ["Hf", 0.6699, 0.9216, 0.4276], ["N", 0.9846, 0.7478, 0.4087], ["O", 0.0612, 0.9176, 0.491], ["O", 0.696, 0.0254, 0.2734], ["O", 0.8971, 0.0398, 0.4316], ["P", 0.4471, 0.06, 0.5446], ["Hf", 0.0051, 0.5519, 0.3201], ["N", 0.4846, 0.0514, 0.7469], ["O", 0.4221, 0.1237, 0.592], ["Hf", 0.3492, 0.5231, 0.6331], ["O", 0.2147, 0.2163, 0.53], ["P", 0.898, 0.9255, 0.5903], ["P", 0.5868, 0.9962, 0.7638], ["Hf", 0.1851, 0.4648, 0.5013], ["O", 0.1904, 0.4582, 0.5769], ["Hf", 0.0877, 0.7957, 0.6461], ["Hf", 0.0237, 0.2711, 0.6035], ["N", 0.2289, 0.8603, 0.4462], ["N", 0.3439, 0.8971, 0.5372], ["O", 0.4064, 0.2877, 0.354], ["O", 0.61, 0.2377, 0.291], ["Hf", 0.4004, 0.1553, 0.4207], ["Hf", 0.5833, 0.0826, 0.3339], ["O", 0.0383, 0.757, 0.3143], ["N", 0.7438, 0.1004, 0.7463], ["O", 0.0426, 0.2197, 0.3557], ["O", 0.8359, 0.9533, 0.7928], ["Hf", 0.3985, 0.6714, 0.3414], ["O", 0.2049, 0.1259, 0.4171], ["P", 0.8481, 0.0397, 0.7449], ["O", 0.9435, 0.3114, 0.665], ["O", 0.2741, 0.7679, 0.7821], ["Hf", 0.4151, 0.3398, 0.5291], ["O", 0.2498, 0.4235, 0.3101], ["Hf", 0.5957, 0.4581, 0.668], ["O", 0.4753, 0.9132, 0.4531], ["Hf", 0.4916, 0.0962, 0.6662], ["O", 0.8744, 0.8984, 0.3159], ["O", 0.0482, 0.4408, 0.2693], ["O", 0.5845, 0.7654, 0.4789], ["O", 0.9218, 0.4262, 0.3805], ["O", 0.52, 0.6045, 0.6824], ["O", 0.4504, 0.3506, 0.4489], ["O", 0.455, 0.428, 0.602], ["Hf", 0.2493, 0.3134, 0.3816], ["Hf", 0.238, 0.2251, 0.7236], ["Hf", 0.8293, 0.717, 0.351], ["O", 0.376, 0.0127, 0.3565], ["O", 0.1215, 0.4991, 0.7891], ["O", 0.7059, 0.523, 0.4033], ["Hf", 0.0795, 0.3904, 0.7219], ["O", 0.9714, 0.4059, 0.4708], ["Hf", 0.8906, 0.0784, 0.307], ["O", 0.2076, 0.0662, 0.7657], ["O", 0.9509, 0.0672, 0.6166], ["O", 0.9988, 0.6648, 0.4947], ["Hf", 0.7872, 0.2481, 0.5166], ["O", 0.2465, 0.4432, 0.22], ["H", 0.2027, 0.4471, 0.1881], ["H", 0.6408, 0.9355, 0.2567], ["H", 0.5948, 0.5994, 0.2855], ["H", 0.4128, 0.6492, 0.2417], ["H", 0.6501, 0.9008, 0.9263], ["H", 0.0753, 0.5515, 0.7983], ["H", 0.7832, 0.6837, 0.8834], ["H", 0.833, 0.6724, 0.8276]]}, "structure_after_r2scan": {"lattice_angstrom": [[11.0, 0.0, 0.0], [-5.5, 9.526, 0.0], [0.0, 0.0, 26.533]], "sites_fractional": [["Mo", 0.0964, 0.6201, 0.0676], ["S", 0.7624, 0.2856, 0.0089], ["S", 0.7632, 0.2858, 0.1269], ["Mo", 0.2633, 0.9528, 0.068], ["S", 0.9295, 0.6197, 0.009], ["S", 0.93, 0.6192, 0.1269], ["Mo", 0.0961, 0.1191, 0.0675], ["S", 0.7644, 0.786, 0.0091], ["S", 0.7629, 0.7857, 0.127], ["Mo", 0.2637, 0.4525, 0.0672], ["S", 0.929, 0.1183, 0.0086], ["S", 0.9295, 0.1187, 0.1266], ["Mo", 0.4294, 0.7859, 0.0676], ["S", 0.0959, 0.4524, 0.0087], ["S", 0.0951, 0.452, 0.1253], ["Mo", 0.4298, 0.2857, 0.0676], ["S", 0.0962, 0.952, 0.0091], ["S", 0.0967, 0.9533, 0.1268], ["Mo", 0.5972, 0.6196, 0.0676], ["S", 0.2632, 0.2855, 0.0085], ["S", 0.2629, 0.2851, 0.126], ["Mo", 0.7632, 0.9521, 0.0678], ["S", 0.4307, 0.6197, 0.0085], ["S", 0.4309, 0.6201, 0.1259], ["Mo", 0.5962, 0.1197, 0.0681], ["S", 0.2629, 0.7864, 0.0088], ["S", 0.2632, 0.7858, 0.1267], ["Mo", 0.7634, 0.4525, 0.0679], ["S", 0.4297, 0.119, 0.009], ["S", 0.4296, 0.1197, 0.1269], ["Mo", 0.9298, 0.7859, 0.0682], ["S", 0.597, 0.4527, 0.0089], ["S", 0.5964, 0.4526, 0.1266], ["Mo", 0.9285, 0.2844, 0.0675], ["S", 0.5966, 0.9536, 0.0095], ["S", 0.5961, 0.9522, 0.1268], ["O", 0.7468, 0.3898, 0.4907], ["O", 0.4517, 0.1641, 0.4985], ["O", 0.0188, 0.1758, 0.7379], ["O", 0.3976, 0.5055, 0.5007], ["O", 0.5645, 0.8834, 0.3624], ["Hf", 0.8838, 0.4582, 0.6385], ["P", 0.1655, 0.391, 0.2658], ["Hf", 0.6366, 0.397, 0.3362], ["O", 0.4804, 0.7271, 0.2687], ["O", 0.5959, 0.9619, 0.8182], ["N", 0.2367, 0.6866, 0.3476], ["Hf", 0.675, 0.8306, 0.8342], ["O", 0.1545, 0.3282, 0.4429], ["O", 0.6555, 0.5797, 0.5115], ["O", 0.9495, 0.5069, 0.7184], ["Hf", 0.6314, 0.8421, 0.6647], ["O", 0.7742, 0.8231, 0.6153], ["O", 0.7797, 0.7056, 0.8443], ["Hf", 0.3596, 0.6467, 0.7651], ["O", 0.6229, 0.1116, 0.543], ["O", 0.6803, 0.8602, 0.9065], ["O", 0.835, 0.5516, 0.3123], ["O", 0.7247, 0.7711, 0.4001], ["Hf", 0.0523, 0.0972, 0.4875], ["O", 0.2684, 0.5794, 0.6915], ["O", 0.2787, 0.4045, 0.7547], ["O", 0.02, 0.7605, 0.7116], ["O", 0.7621, 0.5727, 0.725], ["P", 0.3564, 0.8462, 0.4822], ["O", 0.027, 0.8986, 0.5975], ["O", 0.0735, 0.2329, 0.2563], ["O", 0.6248, 0.2455, 0.3867], ["N", 0.2939, 0.9511, 0.672], ["O", 0.4405, 0.2879, 0.6925], ["P", 0.0827, 0.8118, 0.4614], ["Hf", 0.6583, 0.7407, 0.5455], ["O", 0.2916, 0.6841, 0.4856], ["O", 0.6763, 0.3161, 0.6613], ["O", 0.7806, 0.5604, 0.6215], ["Hf", 0.8848, 0.5228, 0.4444], ["Hf", 0.9506, 0.2623, 0.4119], ["Hf", 0.2137, 0.8506, 0.3647], ["O", 0.9011, 0.3541, 0.5796], ["Hf", 0.2831, 0.937, 0.7478], ["O", 0.5485, 0.8471, 0.7353], ["N", 0.8627, 0.9319, 0.5323], ["O", 0.8026, 0.1412, 0.3565], ["O", 0.5934, 0.993, 0.6468], ["O", 0.7661, 0.1444, 0.4517], ["P", 0.9145, 0.6189, 0.7402], ["O", 0.0731, 0.6291, 0.6241], ["O", 0.6284, 0.5941, 0.3187], ["O", 0.4109, 0.5474, 0.3939], ["O", 0.4988, 0.6664, 0.8158], ["O", 0.5091, 0.722, 0.5973], ["O", 0.8238, 0.9451, 0.7003], ["O", 0.9944, 0.2301, 0.5259], ["O", 0.9403, 0.6425, 0.7957], ["O", 0.201, 0.325, 0.6583], ["Hf", 0.5819, 0.587, 0.4415], ["Hf", 0.6903, 0.9328, 0.4277], ["N", 0.0048, 0.7608, 0.4072], ["O", 0.0792, 0.9294, 0.4889], ["O", 0.716, 0.0383, 0.272], ["O", 0.9191, 0.0544, 0.4302], ["P", 0.4677, 0.0744, 0.5431], ["Hf", 0.0265, 0.5685, 0.3196], ["N", 0.4992, 0.06, 0.7446], ["O", 0.4455, 0.1425, 0.59], ["Hf", 0.3664, 0.5347, 0.6323], ["O", 0.2349, 0.2273, 0.5285], ["P", 0.9131, 0.9381, 0.5888], ["P", 0.6018, 0.0059, 0.7622], ["Hf", 0.2043, 0.4764, 0.5006], ["O", 0.209, 0.469, 0.576], ["Hf", 0.1092, 0.8116, 0.6422], ["Hf", 0.0416, 0.2834, 0.603], ["N", 0.2482, 0.871, 0.4455], ["N", 0.3627, 0.9111, 0.5367], ["O", 0.429, 0.3029, 0.3527], ["O", 0.6298, 0.2523, 0.2896], ["Hf", 0.4234, 0.1703, 0.4191], ["Hf", 0.606, 0.0989, 0.3327], ["O", 0.0599, 0.7733, 0.3131], ["N", 0.7602, 0.1116, 0.7459], ["O", 0.0648, 0.2335, 0.3544], ["O", 0.8515, 0.9643, 0.7929], ["Hf", 0.4216, 0.687, 0.3406], ["O", 0.2273, 0.1378, 0.4142], ["P", 0.8644, 0.0503, 0.7446], ["O", 0.9637, 0.3265, 0.6644], ["O", 0.2916, 0.7767, 0.7785], ["Hf", 0.4347, 0.3509, 0.5283], ["O", 0.2729, 0.4385, 0.3089], ["Hf", 0.6159, 0.4727, 0.6664], ["O", 0.4952, 0.9239, 0.453], ["Hf", 0.5124, 0.1121, 0.6655], ["O", 0.894, 0.9142, 0.3152], ["O", 0.0662, 0.452, 0.2702], ["O", 0.6035, 0.7751, 0.4784], ["O", 0.9427, 0.4423, 0.3793], ["O", 0.5373, 0.6169, 0.6817], ["O", 0.468, 0.3635, 0.4474], ["O", 0.4744, 0.4417, 0.6007], ["Hf", 0.2712, 0.3266, 0.3811], ["Hf", 0.2576, 0.2365, 0.7216], ["Hf", 0.8511, 0.7327, 0.3502], ["O", 0.3996, 0.0272, 0.3556], ["O", 0.1412, 0.51, 0.7886], ["O", 0.7257, 0.5362, 0.4022], ["Hf", 0.0965, 0.4, 0.7219], ["O", 0.9904, 0.4182, 0.4696], ["Hf", 0.9119, 0.0938, 0.3054], ["O", 0.2263, 0.0779, 0.7639], ["O", 0.965, 0.079, 0.6155], ["O", 0.0168, 0.677, 0.4938], ["Hf", 0.8078, 0.2603, 0.5154], ["O", 0.2641, 0.4625, 0.2192], ["H", 0.211, 0.4575, 0.1889], ["H", 0.6586, 0.9455, 0.2576], ["H", 0.6156, 0.6154, 0.2845], ["H", 0.4322, 0.6684, 0.2402], ["H", 0.6285, 0.8973, 0.9233], ["H", 0.0979, 0.5653, 0.7977], ["H", 0.7234, 0.6203, 0.8631], ["H", 0.8485, 0.6873, 0.8233]]}, "definitions": "The barrier for holes is the channel's valence edge less the insulator's, and that for electrons is the insulator's conduction edge less the channel's. By our own rule, the glass's valence edge passes over one filled level for every 20 anions, which in oxides usually puts it 0.2 to 0.7 eV under the highest, and with nitrogen can put it further. Its conduction edge passes over up to as many empty levels that are spread over fewer than ten atoms.", "run_times": ["r²SCAN and HSE06 on the channel in our DFT code, 2 runs (3 to 12 atoms): 8 to 30 s each on 16 vCPUs (AMD EPYC, Intel Xeon).", "melt, quench and vibrations of the glass with PET-MAD, 6 runs (105 atoms): 2,264 to 3,047 s each on 4 vCPUs (AMD EPYC).", "r²SCAN relaxation of the glass in our DFT code, 6 runs (105 atoms): 192 to 1,246 s each on 16 vCPUs (AMD EPYC, Intel Xeon).", "levels of the glass in our DFT code, once with HSE06 and twice with dielectric-dependent PBE0, 6 runs (105 atoms): 442 to 782 s each on 16 vCPUs (AMD EPYC).", "melt and quench of the film with PET-MAD, 16 runs (126 atoms): 1,918 to 2,614 s each on 4 vCPUs (AMD EPYC).", "relaxation of the sheet on the film with PET-MAD and D3, 16 runs (162 atoms): 394 to 1,033 s each on 4 vCPUs (AMD EPYC, Intel Xeon).", "r²SCAN+rVV10 relaxation of the stack in our DFT code, 16 runs (162 atoms): 95 to 273 s each on 16 vCPUs (AMD EPYC)."]}